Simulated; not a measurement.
{"formula": "Li(NH3)2Br", "space_group": "C2/c", "property": "spin–orbit splittings at the band edges", "method": {"name": "r²SCAN with spin–orbit coupling", "program": "dft", "known_error": "In our tests on 11 semiconductors with no atom heavier than tellurium, r²SCAN's split-off energies were typically 5% under the measured ones (in Carrier and Wei, arXiv:cond-mat/0403409), while its gaps are usually too narrow, and its spin splittings have had only one test against measurement (Sakano et al., arXiv:1205.3005)."}, "notes": ["The bands, and so the gap, were made self-consistent with spin–orbit coupling, with no atom moved.", "The crystal has an inversion, which with time reversal keeps every level twofold, so no band's spins are split.", "Coordinates of k are in the reciprocal axes of the conventional cell.", "The remaining notes are on the crystal's structure and ground state.", "In a crystal of molecules, the gap in r²SCAN+rVV10 was typically 35 to 45% narrower than by G₀W₀ in our tests."], "caution": "The crystal's structure or ground state is in some doubt; see the notes after the results.", "structure": {"cell": {"a": 6.554, "b": 13.413, "c": 6.443, "beta": 125.9}, "sites": [["Li", "4e", 0, 0.0877, 0.25], ["N", "8f", 0.3295, 0.1593, 0.3883], ["H", "8f", 0.143, 0.2659, 0.5837], ["H", "8f", 0.0061, 0.3727, 0.4664], ["H", "8f", 0.3194, 0.1464, 0.2265], ["Br", "4e", 0, 0.9038, 0.25]], "relaxed_in": "r²SCAN+rVV10", "starting_structure": "a calculated one from the Alexandria database"}, "values": {"r²SCAN_gap_without_the_coupling_eV": 4.77, "r²SCAN_gap_with_the_coupling_eV": 4.7, "valence_top_at": "near k = (0.28, 0, 0.21)", "conduction_bottom_at": "Γ", "valence_spin_splitting_meV": 0, "valence_spin_splitting_coefficient_α_eV_Å": 0, "conduction_spin_splitting_meV": 0, "conduction_spin_splitting_coefficient_α_eV_Å": 0}, "ground_state": {"method": "r²SCAN+rVV10", "program": "dft", "energy_above_hull_meV_per_atom": 6, "magnetic_order": "none"}, "notes_on_the_results": {"notes": ["Without the coupling, neither edge is a threefold level that lies clear of the other bands, so no split-off energy is given.", "The remaining notes are on the crystal's structure and ground state.", "The crystal's relaxation moved far from the starting structure."]}, "run_times": {"this_property": ["r²SCAN single point (20 atoms, 48 k-points): 8 s on 4 vCPUs (Intel Xeon).", "r²SCAN single point (20 atoms, 180 k-points): 7 s on 16 vCPUs (Intel Xeon).", "r²SCAN single point with band energies (20 atoms, 48 k-points, bands at 112 k-points): 18 s on 16 vCPUs (Intel Xeon).", "r²SCAN single point with band energies (20 atoms, 48 k-points, bands at 15 k-points): 11 s on 4 vCPUs (Intel Xeon).", "r²SCAN+SOC single point with band energies (20 atoms, 48 k-points, with a search for the band edges over many further k-points): 12 s on 16 vCPUs (Intel Xeon).", "Together these used 11 vCPU-minutes."]}}